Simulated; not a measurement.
{"formula": "BaWTeO5F2", "space_group": "P2_1/c", "property": "point defect", "of": {"defect": "F on O's site", "site": ["O", "4e", 0.4083, 0.2495, 0.9852]}, "method": {"name": "HSE06 supercell at one k-point, with the atoms held where r²SCAN left them after a search in PBEsol, and corrected for its size", "program": "VASP 6.6.1, with our DFT code for the band gap and the permittivities, and pydefect 0.10.1 for the correction"}, "notes": ["Only the nearest neighbours are listed, so longer bonds may be left out.", "In such a compound of W, HSE06's gap may be too wide as well as too narrow, and the levels' depths err with it.", "The remaining notes are on the crystal's structure and ground state.", "In a wide-gap oxide of Ti, V, Nb, Ta, Mo or W, the gap in r²SCAN is typically 0 to 15% below the measured edge of absorption, by our tests."], "caution": "Some of these results are doubtful; see the notes after them.", "structure": {"cell": {"a": 5.488, "b": 9.968, "c": 12.33, "beta": 115.14}, "sites": [["Ba", "4e", 0.0793, 0.044, 0.3378], ["W", "4e", 0.3875, 0.2349, 0.641], ["Te", "4e", 0.4287, 0.6114, 0.5714], ["O", "4e", 0.2657, 0.736, 0.7684], ["O", "4e", 0.2885, 0.0984, 0.15], ["O", "4e", 0.2925, 0.1617, 0.7588], ["O", "4e", 0.2897, 0.5147, 0.408], ["O", "4e", 0.4083, 0.2495, 0.9852], ["F", "4e", 0.0002, 0.6715, 0.9718], ["F", "4e", 0.4163, 0.0309, 0.5999]], "relaxed_in": "r²SCAN", "starting_structure": "a measured one from the Crystallography Open Database"}, "values": {"host_band_gap_eV": 4.53, "stable_charges": null, "transition_levels": [{"charges": "+1/-1", "above_valence_band_eV": null, "below_conduction_band_eV": null}]}, "ground_state": {"method": "r²SCAN", "program": "our DFT code", "energy_above_hull_meV_per_atom": 0, "magnetic_order": "none"}, "notes_on_the_results": {"notes": ["Charges from +1 to −1 were calculated, in a supercell of 80 atoms whose images lie 11.0 Å apart. There, at one mean-value k-point, away from Γ, VASP relaxed 14 defect structures with PBEsol, and then, with r²SCAN, the best at each charge that the defect held. A relaxation stops, often at its first step in the second functional, once it is predicted to gain under 4 meV more in the first or 8 meV in the second, and that gain is counted. One that runs out of steps may have up to 50 meV left. The size correction (after Kumagai and Oba) uses a static permittivity of 8 to 27 by axis. Of three sites it is on the one that is lowest at a charge of +1, by 0.04 and 0.05 eV in PBEsol. Its other charges were started only there, and on another site its levels may differ. Of the five sites that O has, only three were calculated.", "VASP then ran HSE06 on three of the defect's structures and on the perfect cell, with the atoms held. Those are the states that were stable in r²SCAN or might become so, and the hybrid hasn't tested any other charge. The valence-band top is the perfect cell's highest level, moved by r²SCAN's step from its k-point to the true top, and the gap of 4.5 eV is HSE06's by our DFT code. These values leave out spin–orbit coupling, which narrows the ground state's gap by 0.05 eV.", "The study in r²SCAN has these doubts. At a charge of −1, but for the move of the conduction-band bottom to HSE06's, electrons are bound hardly more deeply than in the perfect crystal, if at all, and may lie on the host. So that charge isn't counted. Whether a charge more negative than +1 is stable isn't known, since that turns on an energy that this method can't give. The hybrid ran only on its structures, so a level beside a charge of −1 isn't settled here either.", "As the Fermi level rises through the gap, the defect's charge seems to go from +1 to −1. (+1/−1) isn't settled, and came out 3.61 eV above the valence-band top and 0.92 eV below the conduction-band bottom. It takes more than one electron at once (negative U), and there the charge 0 lies 0.21 eV higher.", "Counting from the valence-band top, the study from r²SCAN's energies, in the same gap, has (+1/−1) at 3.50 eV. Not all of that study's levels are settled.", "At a charge of +1, it has 1 W at 2.09 Å, 1 Te at 2.28 Å and 1 Ba at 2.84 Å, where O had 1 Te at 1.93 Å, 1 W at 1.98 Å and 1 Ba at 2.83 Å. At a charge of −1, it has 1 W at 2.05 Å, 2 F at 2.34 to 2.50 Å and 2 Ba at 2.62 to 2.75 Å, where O had 1 Te at 1.93 Å, 1 W at 1.98 Å, 1 F at 2.63 Å and 1 Ba at 2.83 Å (of which 1 Te is now 2.90 Å away), and lies 1.4 Å off the site, and one F atom has moved 1.0 Å away from the defect's site."], "on_the_method": {"known_error": "This sort of defect wasn't checked systematically, but donors' levels deeper than 0.1 eV were 0.3 eV from measured ones on average, and anion vacancies' 0.5 eV."}}, "run_times": {"this_property": ["Our DFT code, r²SCAN single point (40 atoms, 16 k-points): 24 s on 4 vCPUs (AMD EPYC).", "Our DFT code, HSE06 single point with band energies (40 atoms, 8 k-points, bands at 1 k-point): 5.1 min on 16 vCPUs (AMD EPYC).", "Our DFT code, r²SCAN single point with band energies (40 atoms, 45 k-points, bands at 4 k-points): 18 s on 16 vCPUs (AMD EPYC).", "Our DFT code, r²SCAN DFPT Γ-point phonons, permittivity and Born charges with their ground state (40 atoms, 16 k-points, further k-points of its own for the field's response): 2.2 min on 16 vCPUs (AMD EPYC).", "pydefect, finite-size charge corrections, 15 runs: 2 to 3 s each on 4 vCPUs (AMD EPYC), summing to 39 s.", "Its runs, timed or not, include those on the perfect crystal, and the semilocal search for the defect's structures."]}}